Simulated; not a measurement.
{"formula": "Mg6CuIn3", "space_group": "P2_1/m", "property": "plasma frequency and Fermi velocity", "method": {"name": "r²SCAN", "program": "The DFT code and BoltzTraP2 26.3.1", "known_error": "In our tests on 28 metals, its plasma frequencies missed the measured ones by 13% in the median and were mostly too high, most of all in the magnets Fe and FeSn, at 1.7 and 2.6 times the measured."}, "notes": ["BoltzTraP2 interpolated the bands from 7160 irreducible k-points. The sums over the Fermi surface are at 300 K, without spin–orbit coupling. The plasma frequency is Drude's, unscreened. All electrons are taken to have one mean free path λ, which isn't calculated. Correlations that make electrons heavier are left out."], "values": {"plasma_frequency_eV": 4.73, "rms_fermi_velocity_1e5_m_per_s": 7.2, "resistivity_times_mean_free_path_1e-16_ohm_m2": 17.1, "lowest_plasma_frequency_eV": 4.35, "highest_plasma_frequency_eV": 5.14, "resistivity_times_mean_free_path_along_best_axis_1e-16_ohm_m2": 14.7, "resistivity_times_mean_free_path_along_worst_axis_1e-16_ohm_m2": 19.3}, "structure": {"cell": {"a": 8.678, "b": 4.608, "c": 11.234, "beta": 101.65}, "sites": [["Mg", "2e", 0.0191, 0.25, 0.3574], ["Mg", "2e", 0.0787, 0.25, 0.0884], ["Mg", "2e", 0.3865, 0.25, 0.9841], ["Mg", "2e", 0.4331, 0.25, 0.596], ["Mg", "2e", 0.6782, 0.25, 0.231], ["Mg", "2e", 0.7849, 0.25, 0.5229], ["Cu", "2e", 0.1285, 0.25, 0.5967], ["In", "2e", 0.0801, 0.25, 0.8179], ["In", "2e", 0.3556, 0.25, 0.3199], ["In", "2e", 0.6685, 0.25, 0.859]], "relaxed_in": "r²SCAN", "starting_structure": "a calculated one from the Alexandria database"}, "ground_state": {"method": "r²SCAN", "program": "dft", "energy_above_hull_meV_per_atom": 87, "magnetic_order": "none"}, "notes_on_the_results": {"notes": ["The plasma frequency is 5.14 eV along b, 4.66 along [101] and 4.35 at 13° from [10−1], with a root mean square of 4.73. On their own k-mesh, these sums have 0.36 states per eV and atom at the Fermi level.", "The resistivity times λ is 14.7 × 10⁻¹⁶ Ω m² along b, 17.9 at 12° from [101] and 19.3 at 3° from [10−1], with a harmonic mean of 17.1."]}, "run_times": {"this_property": ["r²SCAN single point with band energies, 19 runs (20 atoms, 100 k-points): from 15 s (bands at 144 k-points) to 2.9 min (bands at 1,023 k-points) on 16 vCPUs, summing to 28 min.", "BoltzTraP2, band interpolation and Boltzmann transport, 5 runs (20 atoms, 13 bands): from 3 s (52 irreducible k-points) to 35 s (2,548 irreducible k-points) on 4 vCPUs (AMD EPYC), summing to 65 s.", "BoltzTraP2, band interpolation and Boltzmann transport (20 atoms, 13 bands, 7,160 irreducible k-points): 2.0 min on 32 vCPUs (AMD EPYC).", "Together these used 8.7 vCPU-hours."]}}